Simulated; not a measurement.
{"formula": "YGe", "space_group": "Cmcm", "property": "Raman spectrum", "method": {"name": "harmonic modes at Γ, from force constants by perturbation theory in r²SCAN", "program": "The DFT code, with our own scripts for the modes and their symmetries", "known_error": "In our tests on 8 metals, half of 23 measured Raman lines were met within 2.1%, but three were 13 to 15% off."}, "notes": ["The lines' areas aren't calculated.", "The k-points can move a metal's low modes far: in our tests a denser mesh raised one by half in one metal, and made a large imaginary one real in another."], "caution": "Some of these results are doubtful; see the notes after them.", "structure": {"cell": {"a": 4.286, "b": 10.728, "c": 3.955}, "sites": [["Y", "4c", 0, 0.1384, 0.25], ["Ge", "4c", 0, 0.4152, 0.25]], "relaxed_in": "r²SCAN", "starting_structure": "a calculated one from the Materials Project"}, "values": {"lines_allowed_by_symmetry": 6, "strongest_line_cm-1": null, "strongest_line_percent_of_area": null, "strongest_line_efficiency_1e-9_per_cm_per_sr": null, "total_efficiency_1e-9_per_cm_per_sr": null, "lines": [{"frequency_cm-1": 111, "symmetry": "B1g", "kinetic_energy_and_motion": "Ge 58%, Y 42%"}, {"frequency_cm-1": 131, "symmetry": "B3g", "kinetic_energy_and_motion": "Y 61%, Ge 39%"}, {"frequency_cm-1": 144, "symmetry": "Ag", "kinetic_energy_and_motion": "Y 64%, Ge 36%"}, {"frequency_cm-1": 194, "symmetry": "B3g", "kinetic_energy_and_motion": "Ge 61%, Y 39%; stretches Ge–Ge"}, {"frequency_cm-1": 207, "symmetry": "B1g", "kinetic_energy_and_motion": "Y 58%, Ge 42%"}, {"frequency_cm-1": 208, "symmetry": "Ag", "kinetic_energy_and_motion": "Ge 64%, Y 36%; stretches Ge–Ge"}], "optical_modes_by_where_symmetry_allows_them": {"Raman": "2Ag + 2B1g + 2B3g", "infrared": "B1u + B2u + B3u"}}, "ground_state": {"method": "r²SCAN", "program": "dft", "energy_above_hull_meV_per_atom": 0, "magnetic_order": "none"}, "notes_on_the_results": {"notes": ["In r²SCAN the crystal has no gap, so any laser would be in resonance.", "A separate calculation of its harmonic spectrum, by frozen waves, found no imaginary mode at its own wavevectors."]}, "run_times": {"this_property": ["r²SCAN DFPT Γ-point phonons with their ground state (4 atoms, 2,304 k-points): 2.6 min on 16 vCPUs (AMD EPYC)."]}}